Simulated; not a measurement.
{"formula": "CaCr2P2", "space_group": "I4/mmm", "property": "surface energy and work function", "of": {"face": "(1 0 3)", "termination": "Cr, with P at 0.39 Å beneath it as cut"}, "method": {"name": "r²SCAN on a slab", "program": "dft", "known_error": "In our r²SCAN tests on four faces of Fe and Ni, work functions were 0.25 to 1.0 eV too low, and Fe's mean surface energy matched measurement; other magnets' are untested."}, "notes": ["The slab was started in the crystal's magnetic order, and no other was tried at the face.", "The surface stress is rough: in our test on one face of a metal, it went from 0.8 to 1.9 N/m with the mesh and the thickness.", "The moments are sizes, for each element's outermost atoms, however deep those lie. Each is within a sphere whose radius is about 0.4 of its atom's shortest bond, so a change in that bond at the face changes the value by that alone.", "The cut breaks 12.6 Ca–P (3.13 Å), 6.3 Cr–Cr (2.76 Å) and 6.3 Cr–P (2.38 Å) bonds per nm², for the two new faces together.", "The slab is bare and stoichiometric. A learned potential (PET-OMat) chose its cut and starting positions, from which r²SCAN relaxed it. A reconstruction may have been missed, and no other thickness was tried.", "The remaining notes are on the crystal's structure and ground state.", "r²SCAN can give a metal moments that are too large, or that the real one lacks, and can choose the wrong order.", "r²SCAN's large moments on Cr made several metals' volumes over 5% too large in our tests."], "values": {"surface_energy_J_per_m2": 0.91, "work_function_eV": 3.81, "tensile_surface_stress_averaged_over_directions_N_per_m": 1.3, "outer_atoms_move_out_from_slab_middle_A": {"Cr": -0.03}, "moment_within_spheres_of_topmost_atoms_μB": {"Cr": 3.16}, "their_moment_within_spheres_in_the_crystal_μB": {"Cr": 2.65}}, "structure": {"cell": {"a": 3.897, "c": 11.399}, "sites": [["Ca", "2a", 0, 0, 0], ["Cr", "4d", 0, 0.5, 0.25], ["P", "4e", 0, 0, 0.3692]], "relaxed_in": "r²SCAN", "starting_structure": "a calculated one, made by putting other elements into a structure from the Materials Project or the Crystallography Open Database and relaxing it with the learned potential PET-OMat", "slab": {"atoms": 40, "thickness_A": 10.9, "surface_cell": {"a": 3.9, "b": 16.33, "gamma": 90.0}}}, "ground_state": {"method": "r²SCAN", "program": "dft", "energy_above_hull_meV_per_atom": 0, "magnetic_order": "antiferromagnetic"}, "run_times": {"this_property": ["The learned potential PET-OMat, first guess at the structure, which DFT may not use (10 atoms): 7 s on 4 vCPUs (Intel Xeon).", "The learned potential PET-OMat, screening and relaxations of candidate slabs, 3 runs (at most 96 atoms): from 57 s (1 face) to 91 s (13 faces) on 16 vCPUs, summing to 3.6 min.", "r²SCAN relaxation in a fixed cell, 3 runs (spin-polarised, cell with vacuum): from 31 s (20 atoms, 50 k-points, 5 steps) to 1.9 min (40 atoms, 30 k-points, 7 steps) on 16 vCPUs, summing to 3.0 min.", "r²SCAN single point, 6 runs (spin-polarised): from 15 s (10 atoms, 1,260 k-points) to 3.2 min (40 atoms, 56 k-points, cell with vacuum) on 16 vCPUs, summing to 6.8 min.", "Together these used 3.6 vCPU-hours.", "These runs were for 3 cuts of its faces together."]}}